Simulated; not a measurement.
{"formula": "Ba2LaCu2TaO8", "space_group": "P4/mmm", "property": "infrared spectrum", "method": {"name": "r²SCAN, from the harmonic vibrations at Γ and the Born charges, with those charges from Berry phases, and with the electronic permittivity in HSE06", "program": "dft", "known_error": "In our tests of r²SCAN on 200 measured infrared and Raman lines of 41 crystals, half of the frequencies were within 1.6% and nine in ten within 7%, soft ones worst, but no intensity was compared with a measurement; none of those tests was on a magnet."}, "notes": ["In our tests HSE06's electronic permittivity was 5% below the measured one in MnO, and 7 to 25% below PBEsol+U's in four oxides.", "By symmetry, the optical modes are 4A1g + B1g + 5Eg, seen in Raman spectra alone; 6A2u + 8Eu, seen in infrared spectra alone; and 2B2u, seen in neither.", "The lines are at their harmonic, transverse frequencies. Stability away from Γ wasn't calculated. Intensities are areas, averaged over directions and for a mole of the formula as it's written. A relative one has the largest as 100, and is null where symmetry forbids the line. Brackets give the direction of the field that is absorbed. Only the main shares of the kinetic energy are given. A line with no motion named may still stretch bonds.", "The values leave out spin–orbit coupling.", "The remaining notes are on the crystal's structure and ground state.", "r²SCAN can choose the wrong magnetic order, or give one to a crystal that really has none."], "caution": "The crystal's structure or ground state is in some doubt; see the notes after the results.", "values": {"infrared_active_lines": 14, "strongest_line_cm-1": 137, "its_intensity_km_per_mol": 4359, "total_intensity_km_per_mol": 14757, "highest_polar_longitudinal_frequency_cm-1": 701, "lines": [{"frequency_cm-1": 63, "symmetry": "Eu (⊥ c)", "relative_intensity": 2, "raman_active": false, "kinetic_energy": "Ta 37%, La 36%"}, {"frequency_cm-1": 76, "symmetry": "Eg", "relative_intensity": null, "raman_active": true, "kinetic_energy": "Ba 89%"}, {"frequency_cm-1": 97, "symmetry": "A2u (∥ c)", "relative_intensity": 4, "raman_active": false, "kinetic_energy": "Ta 44%, O 20%, La 18%"}, {"frequency_cm-1": 98, "symmetry": "Eu (⊥ c)", "relative_intensity": 1, "raman_active": false, "kinetic_energy": "Ba 56%, Ta 29%"}, {"frequency_cm-1": 123, "symmetry": "A2u (∥ c)", "relative_intensity": 6, "raman_active": false, "kinetic_energy": "Ba 59%, Cu 27%"}, {"frequency_cm-1": 132, "symmetry": "A1g", "relative_intensity": null, "raman_active": true, "kinetic_energy": "Ba 75%, Cu 21%"}, {"frequency_cm-1": 137, "symmetry": "Eu (⊥ c)", "relative_intensity": 100, "raman_active": false, "kinetic_energy": "O 79%"}, {"frequency_cm-1": 138, "symmetry": "Eg", "relative_intensity": null, "raman_active": true, "kinetic_energy": "Cu 68%, O 20%"}, {"frequency_cm-1": 139, "symmetry": "A1g", "relative_intensity": null, "raman_active": true, "kinetic_energy": "Cu 76%, Ba 23%"}, {"frequency_cm-1": 161, "symmetry": "Eu (⊥ c)", "relative_intensity": 0, "raman_active": false, "kinetic_energy": "Cu 44%, La 31%, O 20%"}, {"frequency_cm-1": 192, "symmetry": "A2u (∥ c)", "relative_intensity": 3, "raman_active": false, "kinetic_energy": "La 48%, Cu 39%"}, {"frequency_cm-1": 215, "symmetry": "B2u", "relative_intensity": null, "raman_active": false, "kinetic_energy": "O 100%"}, {"frequency_cm-1": 216, "symmetry": "Eu (⊥ c)", "relative_intensity": 9, "raman_active": false, "kinetic_energy": "O 97%"}, {"frequency_cm-1": 274, "symmetry": "B2u", "relative_intensity": null, "raman_active": false, "kinetic_energy": "O 100%"}, {"frequency_cm-1": 277, "symmetry": "A2u (∥ c)", "relative_intensity": 50, "raman_active": false, "kinetic_energy": "O 68%"}, {"frequency_cm-1": 294, "symmetry": "B1g", "relative_intensity": null, "raman_active": true, "kinetic_energy": "O 100%"}, {"frequency_cm-1": 298, "symmetry": "Eg", "relative_intensity": null, "raman_active": true, "kinetic_energy": "O 99%"}, {"frequency_cm-1": 319, "symmetry": "Eu (⊥ c)", "relative_intensity": 49, "raman_active": false, "kinetic_energy": "O 82%, Cu 17%"}, {"frequency_cm-1": 341, "symmetry": "Eg", "relative_intensity": null, "raman_active": true, "kinetic_energy": "O 85%"}, {"frequency_cm-1": 418, "symmetry": "A2u (∥ c)", "relative_intensity": 0, "raman_active": false, "kinetic_energy": "O 90%"}, {"frequency_cm-1": 421, "symmetry": "A1g", "relative_intensity": null, "raman_active": true, "kinetic_energy": "O 96%"}, {"frequency_cm-1": 475, "symmetry": "Eg", "relative_intensity": null, "raman_active": true, "kinetic_energy": "O 92%", "motion": "stretches Cu–O"}, {"frequency_cm-1": 476, "symmetry": "Eu (⊥ c)", "relative_intensity": 34, "raman_active": false, "kinetic_energy": "O 91%", "motion": "stretches Cu–O"}, {"frequency_cm-1": 576, "symmetry": "A2u (∥ c)", "relative_intensity": 30, "raman_active": false, "kinetic_energy": "O 89%", "motion": "stretches Ta–O and Cu–O"}, {"frequency_cm-1": 595, "symmetry": "Eu (⊥ c)", "relative_intensity": 52, "raman_active": false, "kinetic_energy": "O 99%", "motion": "stretches Ta–O"}, {"frequency_cm-1": 689, "symmetry": "A1g", "relative_intensity": null, "raman_active": true, "kinetic_energy": "O 99%", "motion": "stretches Ta–O and Cu–O"}]}, "structure": {"cell": {"a": 3.971, "c": 12.07}, "sites": [["Ba", "2g", 0, 0, 0.3055], ["La", "1a", 0, 0, 0], ["Cu", "2h", 0.5, 0.5, 0.1447], ["Ta", "1d", 0.5, 0.5, 0.5], ["O", "2e", 0, 0.5, 0.5], ["O", "2h", 0.5, 0.5, 0.3373], ["O", "4i", 0, 0.5, 0.1303]], "relaxed_in": "r²SCAN", "starting_structure": "a calculated one from the Materials Project"}, "ground_state": {"method": "r²SCAN", "program": "dft", "energy_above_hull_meV_per_atom": 0, "magnetic_order": "antiferromagnetic"}, "notes_on_the_results": {"notes": ["The Born charges, as means over directions and each element's atoms, are 2.85 for Ba, 4.00 for La, 2.13 for Cu, 7.55 for Ta and −2.69 for O.", "The remaining notes are on the crystal's structure and ground state.", "Without a U, the gap in r²SCAN of a compound with moments on an open d shell can be several times too narrow."]}, "run_times": {"this_property": ["r²SCAN finite-difference Γ-point phonons with their ground state (28 atoms, 64 k-points, spin-polarised): 21 min on 16 vCPUs (AMD EPYC).", "r²SCAN single point with Berry-phase polarisation, 19 runs (28 atoms, 147 k-points, spin-polarised): 2.3 to 6.7 min each on 16 vCPUs (AMD EPYC), summing to 79 min.", "HSE06 single point (28 atoms, 32 k-points, spin-polarised): 83 s on 16 vCPUs (AMD EPYC).", "HSE06 DFPT permittivity and Born charges with their ground state (28 atoms, 32 k-points, spin-polarised): 19 min on 32 vCPUs (AMD EPYC).", "Together these used 37 vCPU-hours."]}}